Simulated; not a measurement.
{"formula": "MnCrNbTe4", "space_group": "Cm", "property": "lattice thermal conductivity", "of": {"temperature_K": 300}, "method": {"name": "harmonic phonons by finite displacements in r²SCAN", "program": "Our DFT code for the forces and phonopy 4.13 for the interpolation, with our own scripts for the force constants and sums", "known_error": "In our tests of r²SCAN, 11 of 136 crystals with a measured structure had an imaginary mode, and in 7 crystals whose lowest mode was at 20i to 73i cm⁻¹, VASP's lay within 9 cm⁻¹ of it."}, "notes": ["The electrons are smeared by 0.15 eV, which weakens any anomaly that comes from the Fermi surface.", "The k-points can move a metal's low modes far: in our tests a denser mesh raised one by half in one metal, and made a large imaginary one real in another.", "Wavevectors q are in the reciprocal axes of the conventional cell.", "The values leave out spin–orbit coupling.", "The remaining notes are on the crystal's structure and ground state.", "r²SCAN can give a metal moments that are too large, or that the real one lacks, and can choose the wrong order."], "caution": "Some of these results are doubtful; see the notes after them.", "values": {"conductivity_W_per_m_K": null}, "structure": {"cell": {"a": 14.67, "b": 3.956, "c": 6.97, "beta": 118.26}, "sites": [["Mn", "2a", 0, 0, 0], ["Cr", "2a", 0.2628, 0, 0.3004], ["Nb", "2a", 0.7599, 0, 0.7363], ["Te", "2a", 0.1245, 0, 0.4608], ["Te", "2a", 0.3715, 0, 0.0582], ["Te", "2a", 0.6452, 0, -0.0043], ["Te", "2a", 0.8932, 0, 0.55]], "relaxed_in": "r²SCAN", "starting_structure": "a calculated one from the Open Quantum Materials Database"}, "ground_state": {"method": "r²SCAN", "program": "our DFT code", "energy_above_hull_meV_per_atom": 92, "magnetic_order": "antiferromagnetic"}, "notes_on_the_results": {"notes": ["No conductivity was calculated, since the Boltzmann equation needs every phonon to be real.", "The imaginary modes weren't calculated again with more k-points, although too few can make one where the bands are steep.", "There are imaginary modes at 2 of the 6 wavevectors that were calculated. The lowest calculated mode is 51i cm⁻¹ at q = (1/2, 1/2, 0). It has 60% of its kinetic energy on Nb and 36% on Te. Nb moves furthest. So in r²SCAN the crystal would distort at 0 K, but that functional can invent such a mode in a magnetic metal. In our test it gave a stable ferromagnet (hcp Co) a mode of about 250i cm⁻¹ in two codes, where PBEsol has a real one at 266 cm⁻¹."]}, "run_times": {"this_property": ["Our DFT code, r²SCAN single point, 113 runs (spin-polarised): from 89 s (14 atoms, 256 k-points) to 6.4 min (28 atoms, 128 k-points) on 16 vCPUs, summing to 5.4 h.", "phonopy, phonon spectrum and thermal properties from given force constants (7 atoms): 2 s on 4 vCPUs (AMD EPYC).", "phonopy, phonon density of states from given force constants (7 atoms): 1 s on 4 vCPUs (AMD EPYC).", "Together these used 87 vCPU-hours."]}}